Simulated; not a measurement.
{"formula": "La4NiSe3", "space_group": "P2/c", "property": "orbital make-up of the electronic states", "method": {"name": "r²SCAN+rVV10, with Löwdin's projections of the states", "program": "our DFT code", "known_error": "In our tests on 61 crystals, our DFT code and VASP agreed within 0.05 eV on a centre and 1 point on a share nine times in ten, but another choice of orbitals often changes a share by 10 to 60% of itself, and typically moves a centre by 0.1 eV, or by 0.3 for an early metal's d and 0.7 for a metal's p."}, "notes": ["Our DFT code projects the states on free atoms' orbitals, made orthogonal by Löwdin's method, and our own script averages over energy, so counts and shares are approximate.", "A shell's centre is the mean energy of the middle 80% of its filled states, over all its element's atoms, and its marks are the means around their 10% and 90% points. Its count includes its share of the bonds, so a formally empty shell has one too.", "Energies are from the Fermi level, and states are counted down to −12 eV, or −17 for La 5d and Se 4p. A shell may have gaps between its marks, so its centre is a mean and needn't be a level. Weight in a distant band can pull a mark far out, and the centre too.", "Densities of states are of both spins, and are converged to about 5%, except beside narrow peaks and in dips. Those at the Fermi level are averaged over about 0.1 eV, so beside a steep edge they take in its tail.", "The rest of the states lies in shells that aren't named, such as most elements' outer s, or in no orbital, as between the atoms. Most metals' empty p shells aren't projected on, so their neighbours' counts and shares take in part of that weight.", "The d shell of La is wide enough to take in part of the neighbours' states, so its weight in the filled states and at the Fermi level can be too high.", "The f shell of La is empty in the free atom, so its count is mixed in from other states, and its weight in the filled states and at the Fermi level depends much on the projection.", "These states are calculated without spin–orbit coupling, which would split Se 4p."], "structure": {"cell": {"a": 7.469, "b": 8.646, "c": 7.258, "beta": 108.28}, "sites": [["La", "4g", 0.2255, 0.1186, 0.0173], ["La", "4g", 0.2455, 0.3661, 0.4951], ["Ni", "2e", 0, 0.1266, 0.25], ["Se", "2e", 0, 0.6223, 0.25], ["Se", "2f", 0.5, 0.38, 0.25], ["Se", "2f", 0.5, 0.8738, 0.25]], "relaxed_in": "r²SCAN+rVV10", "starting_structure": "a calculated one from the Alexandria database"}, "values": {"filled_shells": {"La 5d": {"electrons_per_atom": 2.1, "centre_eV": -2.52, "lower_mark_eV": null, "upper_mark_eV": -0.2}, "La 4f": {"electrons_per_atom": 0.2, "centre_eV": -2.25, "lower_mark_eV": -4.2, "upper_mark_eV": -0.2}, "Ni 3d": {"electrons_per_atom": 8.8, "centre_eV": -1.98, "lower_mark_eV": -2.3, "upper_mark_eV": -1.8}, "Se 4p": {"electrons_per_atom": 4.5, "centre_eV": -4.06, "lower_mark_eV": -4.9, "upper_mark_eV": -3.2}}, "states_at_the_fermi_level_per_eV_per_atom": 0.5, "mean_states_per_eV_per_atom_in_ranges_from_the_fermi_level": {"−1.5 to 0 eV": 0.33, "−0.3 to 0 eV": 0.78, "0 to 0.3 eV": 0.59, "0 to 1.5 eV": 0.79}, "shares_at_the_fermi_level_percent": {"La 5d": 70, "La 4f": 7, "Ni 3d": 4, "Se 4p": 4, "the rest": 14}, "states_at_the_fermi_level_per_eV_per_atom_of_its_element": {"La 5d": 0.69, "La 4f": 0.074, "Ni 3d": 0.17, "Se 4p": 0.055}}, "ground_state": {"method": "r²SCAN+rVV10", "program": "our DFT code", "energy_above_hull_meV_per_atom": 43, "magnetic_order": "none"}, "notes_on_the_results": {"notes": ["Part of La 5d lies far down, among the s bands, which pull its lower mark down to −7.1 eV, so that isn't given as a value.", "Within 1.5 eV of the Fermi level the density of states, per eV and atom and averaged over about 0.1 eV, is highest (1.45) at the upper end of that range. Unaveraged, it is under 0.002, as in a gap or a very light band, from about −1.68 to −0.68 eV."]}, "run_times": {"this_property": ["Our DFT code, r²SCAN+rVV10 single point with density of states (16 atoms, 100 k-points, 800-point k-mesh for the density of states): 1.7 min on 16 vCPUs (AMD EPYC)."]}}